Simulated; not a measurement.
{"formula": "LuScS2Br2", "space_group": "Pmm2", "property": "effective masses", "method": {"name": "r²SCAN+rVV10 without spin–orbit coupling or phonons, as the bare bands' conductivity masses, averaged over each edge's carriers at 300 K", "program": "The DFT code and BoltzTraP2 26.3.1", "known_error": "In our tests against HSE06 with spin–orbit coupling, r²SCAN's mean masses were 8% off for the electrons of 12 semiconductors and 13% off for the holes of nine, which were mostly too light."}, "notes": ["The layers lie in the ab plane.", "A carrier's mass is the harmonic mean over directions.", "The distance to the next band is the least at one k-point, among the states within 0.1 eV of the edge.", "Coordinates of k are in the reciprocal axes of the conventional cell.", "The remaining notes are on the crystal's structure and ground state.", "The gap in r²SCAN+rVV10 is typically 20 to 30% too narrow, by our tests."], "values": {"electron_mass_mₑ": 1.7, "electron_masses_by_direction_mₑ": {"along a": 1.2, "along b": 1.5, "along c": 3.6}, "electron_mass_within_layers_mₑ": 1.4, "electron_density_of_states_mass_mₑ": 2.3, "effective_density_of_conduction_states_at_300_K_per_cm3": 8.9e+19, "conduction_bottom_at": "zone-boundary point k = (0.5, 0, 0)", "distance_to_the_next_conduction_band_eV": 0.28, "hole_mass_mₑ": 0.77, "hole_masses_by_direction_mₑ": {"along a": 0.49, "along b": 0.6, "along c": 5.2}, "hole_mass_within_layers_mₑ": 0.54, "hole_density_of_states_mass_mₑ": 1.2, "effective_density_of_valence_states_at_300_K_per_cm3": 3.3e+19, "valence_top_at": "Γ", "distance_to_the_next_valence_band_eV": 0.0}, "structure": {"cell": {"a": 3.84, "b": 5.181, "c": 7.977}, "sites": [["Lu", "1a", 0, 0, 0], ["Sc", "1d", 0.5, 0.5, 0.2643], ["S", "1b", 0, 0.5, 0.0465], ["S", "1c", 0.5, 0, 0.2309], ["Br", "1b", 0, 0.5, 0.4954], ["Br", "1c", 0.5, 0, 0.7559]], "relaxed_in": "r²SCAN+rVV10", "starting_structure": "a calculated one from the Open Quantum Materials Database"}, "ground_state": {"method": "r²SCAN+rVV10", "program": "dft", "energy_above_hull_meV_per_atom": 8, "magnetic_order": "none"}, "run_times": {"this_property": ["r²SCAN+rVV10 single point with band energies, 2 runs (6 atoms, 60 k-points): 8 s (bands at 1 k-point) and 17 s (bands at 69 k-points) on 4 vCPUs (Intel Xeon).", "r²SCAN+rVV10 single point with band energies, 5 runs (6 atoms, 60 k-points): from 7 s (bands at 250 k-points) to 14 s (bands at 320 k-points) on 16 vCPUs (Intel Xeon), summing to 47 s.", "BoltzTraP2, band interpolation and Boltzmann transport (6 atoms, 5 bands, 821 irreducible k-points): 27 s on 4 vCPUs (AMD EPYC).", "Together these used 16 vCPU-minutes."]}}